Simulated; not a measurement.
{"formula": "LiB6C", "space_group": "Amm2", "property": "elastic stiffness", "method": {"name": "r²SCAN, from the stresses under strains of about 1% with the atoms relaxed, at 0 K", "program": "dft", "known_error": "In our tests of r²SCAN on semiconductors and insulators without moments, the bulk modulus was typically 6% from the measured one (167 crystals), and the shear modulus 4%, mostly too high (57)."}, "notes": ["The constants are the independent ones, in Voigt's notation, with x along a and y in the plane of a and b.", "The first three moduli are a polycrystal's, as Hill's means of Reuss's and Voigt's bounds, and they give the sound speeds and the Debye temperature. The hydrostatic bulk modulus is a single crystal's, in the limit of zero pressure. The minimum conductivity is Cahill's estimate of what vibrations alone would carry in the same solid fully disordered, at high temperature, and isn't the crystal's.", "An elastically stable crystal can still have unstable vibrations.", "The remaining notes are on the crystal's structure and ground state.", "The gap in r²SCAN is typically 20 to 30% too narrow, by our tests."], "structure": {"cell": {"a": 4.693, "b": 8.987, "c": 5.635}, "sites": [["Li", "4d", 0, 0.206, 0], ["B", "4c", 0.3171, 0, 0.0634], ["B", "4c", 0.3166, 0, 0.578], ["B", "4e", 0.5, 0.1694, 0.158], ["B", "4e", 0.5, 0.169, 0.4829], ["B", "8f", 0.1937, 0.0978, 0.3214], ["C", "4c", 0.146, 0, 0.8194]], "relaxed_in": "r²SCAN", "starting_structure": "a calculated one from the Materials Project"}, "values": {"bulk_modulus_GPa": 203, "shear_modulus_GPa": 194, "young_modulus_GPa": 441, "poisson_ratio": 0.14, "elastically_stable": true, "elastic_constants_GPa": {"C11": 597, "C12": 15.6, "C13": 73.5, "C22": 388, "C23": 60.7, "C33": 588, "C44": 160, "C55": 278, "C66": 114}, "density_g_per_cm3": 2.34, "hydrostatic_bulk_modulus_GPa": 198, "bulk_modulus_bounds_GPa": [198, 208], "shear_modulus_bounds_GPa": [183, 205], "universal_anisotropy_index": 0.68, "bulk_over_shear_modulus": 1.05, "young_moduli_along_x_y_z_GPa": [588, 381, 570], "linear_compressibilities_along_x_y_z_per_TPa": [1.46, 2.32, 1.28], "longitudinal_sound_speed_km_per_s": 14.0, "transverse_sound_speed_km_per_s": 9.1, "mean_sound_speed_km_per_s": 9.98, "debye_temperature_K": 1523, "minimum_lattice_thermal_conductivity_W_per_m_K": 4.7}, "ground_state": {"method": "r²SCAN", "program": "dft", "energy_above_hull_meV_per_atom": 0, "magnetic_order": "none"}, "run_times": {"this_property": ["r²SCAN relaxation in a fixed cell for the elastic constants, 7 runs (16 atoms, 150 k-points): from 5 s (1 step) to 12 s (5 steps) on 16 vCPUs (AMD EPYC), summing to 70 s."]}}